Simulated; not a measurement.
{"material": "amorphous La₀.₈Ta₀.₂O₁.₇ on GaN", "family": "amorphous insulators on GaN and silicon carbide", "design": {"channel": "GaN", "host": "La", "guest": "Ta", "share": 0.2, "nitrogen": 0}, "what": "one periodic stack of amorphous La₀.₈Ta₀.₂O₁.₇ and GaN(0001), with two interfaces", "formula": "Ga120La29Ta7H18N120O70", "method": "Quenched from the melt with the learned potential PET-MAD, and partly relaxed in r²SCAN with the channel's inner planes held. The barriers use this stack's line-up, HSE06 edges for the channel, and dielectric-dependent PBE0 edges for the vibrating glass. The channel is two mirrored halves, whose backs are capped with hydrogen and face each other across a gap.", "check_against_measurements": {"summary": "Barriers for holes were compared with 18 photoemission values from three groups, mostly of simple oxides on GaN. A change of insulator within one group's values was 0.63 eV off, against 1.03 eV for predicting no change, but among the metal oxides alone it was hardly better than predicting no change. Barriers for electrons failed the same check (1.6 eV off, no better than no change), and oxynitrides, the interface's own dipole and the other properties are unchecked.", "properties": {"barrier for holes": {"bar": "missed, with an error in a change of 0.63 eV, where 0.5 was allowed and predicting no change gives 1.03", "least_change_taken_as_resolved": "0.65 eV"}}, "failed": {"barrier for electrons": "an error in a change of 1.63 eV, against a bar of 0.50 and 1.60 for predicting no change"}}, "known_limit": "Against 12 measured cases on GaN and SiC, ten of this method's conduction edges were within about 0.8 eV, as often high as low. MgO's was about 3 eV too low, and that of an oxide of Al and Ti 1.5 eV too high. So a change in the barrier for electrons between insulators was no better than predicting none.", "caveats": ["By our own rule, a cell is partly crystallised if its cations' strongest Bragg peak is over half a perfect crystal's. Glassy ones have 0.15 to 0.4 of it, and some lie between.", "The hybrid's gaps of these glasses can miss those of real films by about 2 eV either way. Silica's is 9.9 eV against a measured 8.9 (Afanas'ev and Stesmans, 2000), and MgO's barriers on GaN are 2.3 eV for holes and 0.1 for electrons, against a measured 1.2 and 2.8 (Supardan and colleagues, 2019)."], "against_photoemission": "This very pair wasn't compared. In the check's La₂O₃ on GaN, the barrier for holes is 0.97 eV below one group's measured value. This design may miss by another amount.", "quench_ps": 13.8, "partly_crystallised": false, "strongest_bragg_peak_of_the_cations": 0.248, "barriers_ev": {"electrons": 1.544, "holes": 0.785}, "r2scan_gap_at_one_k_point_ev": 2.376, "largest_force_left_ev_angstrom": 0.101, "structure_from_learned_potential": {"lattice_angstrom": [[9.567, 5.524, 0.0], [-9.567, 5.524, 0.0], [0.0, 0.0, 46.971]], "sites_fractional": [["Ga", 0.0072, 0.5047, 0.5953], ["Ga", 0.1723, 0.8328, 0.5968], ["Ga", 0.9967, 0.0034, 0.5994], ["Ga", 0.1681, 0.3357, 0.5889], ["Ga", 0.3391, 0.6725, 0.5971], ["Ga", 0.3254, 0.1589, 0.5984], ["Ga", 0.4933, 0.4892, 0.598], ["Ga", 0.6687, 0.8281, 0.598], ["Ga", 0.5031, 0.0037, 0.5964], ["Ga", 0.6653, 0.3344, 0.5961], ["Ga", 0.8405, 0.668, 0.5979], ["Ga", 0.8319, 0.1691, 0.5992], ["N", 0.1726, 0.6689, 0.5823], ["N", 0.3343, 0.9988, 0.5832], ["N", 0.1637, 0.166, 0.5836], ["N", 0.335, 0.5039, 0.5834], ["N", 0.5055, 0.836, 0.5838], ["N", 0.4929, 0.3249, 0.5833], ["N", 0.6666, 0.659, 0.5846], ["N", 0.8313, 0.0011, 0.5848], ["N", 0.6699, 0.1699, 0.5833], ["N", 0.8374, 0.501, 0.5836], ["N", 0.0048, 0.8391, 0.585], ["N", 0.9995, 0.3332, 0.5831], ["Ga", 0.1679, 0.6676, 0.5414], ["Ga", 0.3337, 0.9999, 0.5419], ["Ga", 0.1664, 0.164, 0.5413], ["Ga", 0.336, 0.5028, 0.541], ["Ga", 0.5014, 0.8342, 0.5422], ["Ga", 0.4988, 0.3319, 0.5421], ["Ga", 0.667, 0.6657, 0.5427], ["Ga", 0.8329, 0.0002, 0.5428], ["Ga", 0.6673, 0.167, 0.542], ["Ga", 0.8334, 0.5004, 0.5419], ["Ga", 0.0006, 0.8341, 0.5427], ["Ga", 0.9975, 0.3327, 0.541], ["N", 0.0, 0.5, 0.5284], ["N", 0.1667, 0.8333, 0.5284], ["N", 0.0, 0.0, 0.5284], ["N", 0.1667, 0.3333, 0.5284], ["N", 0.3333, 0.6667, 0.5284], ["N", 0.3333, 0.1667, 0.5284], ["N", 0.5, 0.5, 0.5284], ["N", 0.6667, 0.8333, 0.5284], ["N", 0.5, 0.0, 0.5284], ["N", 0.6667, 0.3333, 0.5284], ["N", 0.8333, 0.6667, 0.5284], ["N", 0.8333, 0.1667, 0.5284], ["Ga", 0.0, 0.5, 0.4867], ["Ga", 0.1667, 0.8333, 0.4867], ["Ga", 0.0, 0.0, 0.4867], ["Ga", 0.1667, 0.3333, 0.4867], ["Ga", 0.3333, 0.6667, 0.4867], ["Ga", 0.3333, 0.1667, 0.4867], ["Ga", 0.5, 0.5, 0.4867], ["Ga", 0.6667, 0.8333, 0.4867], ["Ga", 0.5, 0.0, 0.4867], ["Ga", 0.6667, 0.3333, 0.4867], ["Ga", 0.8333, 0.6667, 0.4867], ["Ga", 0.8333, 0.1667, 0.4867], ["N", 0.1667, 0.6667, 0.4731], ["N", 0.3333, 1.0, 0.4731], ["N", 0.1667, 0.1667, 0.4731], ["N", 0.3333, 0.5, 0.4731], ["N", 0.5, 0.8333, 0.4731], ["N", 0.5, 0.3333, 0.4731], ["N", 0.6667, 0.6667, 0.4731], ["N", 0.8333, 1.0, 0.4731], ["N", 0.6667, 0.1667, 0.4731], ["N", 0.8333, 0.5, 0.4731], ["N", 0.0, 0.8333, 0.4731], ["N", 1.0, 0.3333, 0.4731], ["Ga", 0.1667, 0.6667, 0.4315], ["Ga", 0.3333, 1.0, 0.4315], ["Ga", 0.1667, 0.1667, 0.4315], ["Ga", 0.3333, 0.5, 0.4315], ["Ga", 0.5, 0.8333, 0.4315], ["Ga", 0.5, 0.3333, 0.4315], ["Ga", 0.6667, 0.6667, 0.4315], ["Ga", 0.8333, 1.0, 0.4315], ["Ga", 0.6667, 0.1667, 0.4315], ["Ga", 0.8333, 0.5, 0.4315], ["Ga", 0.0, 0.8333, 0.4315], ["Ga", 1.0, 0.3333, 0.4315], ["N", 0.0, 0.5, 0.4178], ["N", 0.1667, 0.8333, 0.4178], ["N", 0.0, 0.0, 0.4178], ["N", 0.1667, 0.3333, 0.4178], ["N", 0.3333, 0.6667, 0.4178], ["N", 0.3333, 0.1667, 0.4178], ["N", 0.5, 0.5, 0.4178], ["N", 0.6667, 0.8333, 0.4178], ["N", 0.5, 0.0, 0.4178], ["N", 0.6667, 0.3333, 0.4178], ["N", 0.8333, 0.6667, 0.4178], ["N", 0.8333, 0.1667, 0.4178], ["Ga", 0.0, 0.5, 0.3762], ["Ga", 0.1667, 0.8333, 0.3762], ["Ga", 0.0, 0.0, 0.3762], ["Ga", 0.1667, 0.3333, 0.3762], ["Ga", 0.3333, 0.6667, 0.3762], ["Ga", 0.3333, 0.1667, 0.3762], ["Ga", 0.5, 0.5, 0.3762], ["Ga", 0.6667, 0.8333, 0.3762], ["Ga", 0.5, 0.0, 0.3762], ["Ga", 0.6667, 0.3333, 0.3762], ["Ga", 0.8333, 0.6667, 0.3762], ["Ga", 0.8333, 0.1667, 0.3762], ["N", 0.1667, 0.6667, 0.3625], ["N", 0.3333, 1.0, 0.3625], ["N", 0.1667, 0.1667, 0.3625], ["N", 0.3333, 0.5, 0.3625], ["N", 0.5, 0.8333, 0.3625], ["N", 0.5, 0.3333, 0.3625], ["N", 0.6667, 0.6667, 0.3625], ["N", 0.8333, 1.0, 0.3625], ["N", 0.6667, 0.1667, 0.3625], ["N", 0.8333, 0.5, 0.3625], ["N", 0.0, 0.8333, 0.3625], ["N", 1.0, 0.3333, 0.3625], ["H", 0.3333, 1.0, 0.3408], ["H", 0.1667, 0.1667, 0.3408], ["H", 0.3333, 0.5, 0.3408], ["H", 0.5, 0.8333, 0.3408], ["H", 0.6667, 0.6667, 0.3408], ["H", 0.6667, 0.1667, 0.3408], ["H", 0.8333, 0.5, 0.3408], ["H", 0.0, 0.8333, 0.3408], ["H", 1.0, 0.3333, 0.3408], ["Ga", 0.0027, 0.4985, 0.0007], ["Ga", 0.1691, 0.8365, 0.0017], ["Ga", 0.0028, 0.9985, 0.003], ["Ga", 0.1665, 0.3322, 0.0097], ["Ga", 0.3334, 0.667, 0.9994], ["Ga", 0.338, 0.1743, 0.9996], ["Ga", 0.5159, 0.5067, 0.9975], ["Ga", 0.6727, 0.8366, 0.0009], ["Ga", 0.5019, 0.9996, 0.9969], ["Ga", 0.6723, 0.3339, 0.996], ["Ga", 0.8424, 0.6682, 0.001], ["Ga", 0.837, 0.1634, 0.0004], ["N", 0.169, 0.667, 0.0141], ["N", 0.3382, 0.0056, 0.0125], ["N", 0.1702, 0.167, 0.0153], ["N", 0.3393, 0.5, 0.0118], ["N", 0.5006, 0.8326, 0.0125], ["N", 0.5092, 0.3387, 0.0125], ["N", 0.6735, 0.6702, 0.0136], ["N", 0.8368, 0.0008, 0.0155], ["N", 0.6691, 0.1659, 0.0116], ["N", 0.8351, 0.4951, 0.0135], ["N", 0.0049, 0.8347, 0.0155], ["N", 0.9997, 0.3321, 0.0152], ["Ga", 0.1668, 0.6666, 0.0555], ["Ga", 0.3349, 0.001, 0.0547], ["Ga", 0.1675, 0.1644, 0.057], ["Ga", 0.3375, 0.5031, 0.0557], ["Ga", 0.5004, 0.8344, 0.0546], ["Ga", 0.5025, 0.3347, 0.0543], ["Ga", 0.6677, 0.6672, 0.0551], ["Ga", 0.8333, 0.0001, 0.0561], ["Ga", 0.6662, 0.167, 0.054], ["Ga", 0.8324, 0.4983, 0.0549], ["Ga", 0.0003, 0.8326, 0.0563], ["Ga", 0.9973, 0.3331, 0.0569], ["N", 0.0, 0.5, 0.0689], ["N", 0.1667, 0.8333, 0.0689], ["N", 0.0, 0.0, 0.0689], ["N", 0.1667, 0.3333, 0.0689], ["N", 0.3333, 0.6667, 0.0689], ["N", 0.3333, 0.1667, 0.0689], ["N", 0.5, 0.5, 0.0689], ["N", 0.6667, 0.8333, 0.0689], ["N", 0.5, 0.0, 0.0689], ["N", 0.6667, 0.3333, 0.0689], ["N", 0.8333, 0.6667, 0.0689], ["N", 0.8333, 0.1667, 0.0689], ["Ga", 0.0, 0.5, 0.1106], ["Ga", 0.1667, 0.8333, 0.1106], ["Ga", 0.0, 0.0, 0.1106], ["Ga", 0.1667, 0.3333, 0.1106], ["Ga", 0.3333, 0.6667, 0.1106], ["Ga", 0.3333, 0.1667, 0.1106], ["Ga", 0.5, 0.5, 0.1106], ["Ga", 0.6667, 0.8333, 0.1106], ["Ga", 0.5, 0.0, 0.1106], ["Ga", 0.6667, 0.3333, 0.1106], ["Ga", 0.8333, 0.6667, 0.1106], ["Ga", 0.8333, 0.1667, 0.1106], ["N", 0.1667, 0.6667, 0.1242], ["N", 0.3333, 1.0, 0.1242], ["N", 0.1667, 0.1667, 0.1242], ["N", 0.3333, 0.5, 0.1242], ["N", 0.5, 0.8333, 0.1242], ["N", 0.5, 0.3333, 0.1242], ["N", 0.6667, 0.6667, 0.1242], ["N", 0.8333, 1.0, 0.1242], ["N", 0.6667, 0.1667, 0.1242], ["N", 0.8333, 0.5, 0.1242], ["N", 0.0, 0.8333, 0.1242], ["N", 1.0, 0.3333, 0.1242], ["Ga", 0.1667, 0.6667, 0.1659], ["Ga", 0.3333, 1.0, 0.1659], ["Ga", 0.1667, 0.1667, 0.1659], ["Ga", 0.3333, 0.5, 0.1659], ["Ga", 0.5, 0.8333, 0.1659], ["Ga", 0.5, 0.3333, 0.1659], ["Ga", 0.6667, 0.6667, 0.1659], ["Ga", 0.8333, 1.0, 0.1659], ["Ga", 0.6667, 0.1667, 0.1659], ["Ga", 0.8333, 0.5, 0.1659], ["Ga", 0.0, 0.8333, 0.1659], ["Ga", 1.0, 0.3333, 0.1659], ["N", 0.0, 0.5, 0.1795], ["N", 0.1667, 0.8333, 0.1795], ["N", 0.0, 0.0, 0.1795], ["N", 0.1667, 0.3333, 0.1795], ["N", 0.3333, 0.6667, 0.1795], ["N", 0.3333, 0.1667, 0.1795], ["N", 0.5, 0.5, 0.1795], ["N", 0.6667, 0.8333, 0.1795], ["N", 0.5, 0.0, 0.1795], ["N", 0.6667, 0.3333, 0.1795], ["N", 0.8333, 0.6667, 0.1795], ["N", 0.8333, 0.1667, 0.1795], ["Ga", 0.0, 0.5, 0.2212], ["Ga", 0.1667, 0.8333, 0.2212], ["Ga", 0.0, 0.0, 0.2212], ["Ga", 0.1667, 0.3333, 0.2212], ["Ga", 0.3333, 0.6667, 0.2212], ["Ga", 0.3333, 0.1667, 0.2212], ["Ga", 0.5, 0.5, 0.2212], ["Ga", 0.6667, 0.8333, 0.2212], ["Ga", 0.5, 0.0, 0.2212], ["Ga", 0.6667, 0.3333, 0.2212], ["Ga", 0.8333, 0.6667, 0.2212], ["Ga", 0.8333, 0.1667, 0.2212], ["N", 0.1667, 0.6667, 0.2348], ["N", 0.3333, 1.0, 0.2348], ["N", 0.1667, 0.1667, 0.2348], ["N", 0.3333, 0.5, 0.2348], ["N", 0.5, 0.8333, 0.2348], ["N", 0.5, 0.3333, 0.2348], ["N", 0.6667, 0.6667, 0.2348], ["N", 0.8333, 1.0, 0.2348], ["N", 0.6667, 0.1667, 0.2348], ["N", 0.8333, 0.5, 0.2348], ["N", 0.0, 0.8333, 0.2348], ["N", 1.0, 0.3333, 0.2348], ["H", 0.3333, 1.0, 0.2565], ["H", 0.1667, 0.1667, 0.2565], ["H", 0.3333, 0.5, 0.2565], ["H", 0.5, 0.8333, 0.2565], ["H", 0.6667, 0.6667, 0.2565], ["H", 0.6667, 0.1667, 0.2565], ["H", 0.8333, 0.5, 0.2565], ["H", 0.0, 0.8333, 0.2565], ["H", 1.0, 0.3333, 0.2565], ["O", 0.3707, 0.5983, 0.788], ["La", 0.3102, 0.7879, 0.7887], ["La", 0.3092, 0.4005, 0.9407], ["O", 0.0022, 0.1276, 0.9118], ["La", 0.5121, 0.3379, 0.8621], ["O", 0.5033, 0.0858, 0.7521], ["O", 0.1783, 0.4999, 0.68], ["O", 0.7715, 0.084, 0.8445], ["O", 0.8268, 0.7635, 0.6977], ["Ta", 0.9594, 0.4142, 0.7804], ["O", 0.6422, 0.2513, 0.8938], ["O", 0.045, 0.402, 0.8155], ["O", 0.3494, 0.6929, 0.6367], ["O", 0.5476, 0.8812, 0.8054], ["Ta", 0.1484, 0.6686, 0.9426], ["La", 0.5177, 0.8293, 0.9286], ["O", 0.166, 0.8194, 0.9624], ["La", 0.8486, 0.417, 0.6642], ["O", 0.2798, 0.7643, 0.9122], ["O", 0.8405, 0.4644, 0.8071], ["O", 0.2814, 0.1113, 0.6362], ["La", 0.4603, 0.3648, 0.7232], ["O", 0.0652, 0.6058, 0.7665], ["La", 0.8749, 0.6128, 0.733], ["O", 0.7912, 0.9997, 0.6934], ["O", 0.3624, 0.267, 0.7671], ["O", 0.6434, 0.531, 0.7513], ["O", 0.5623, 0.8151, 0.8746], ["O", 0.3689, 0.3018, 0.9033], ["La", 0.6033, 0.3211, 0.7861], ["O", 0.3349, 0.0893, 0.708], ["La", 0.8206, 0.3076, 0.8454], ["O", 0.7207, 0.5455, 0.8723], ["O", 0.0546, 0.1131, 0.7876], ["O", 0.1752, 0.8045, 0.6362], ["O", 0.0337, 0.4869, 0.9621], ["La", 0.6515, 0.5985, 0.659], ["O", 0.6491, 0.4225, 0.6925], ["O", 0.3158, 0.745, 0.8387], ["O", 0.8092, 0.392, 0.7506], ["O", 0.6735, 0.3277, 0.9559], ["La", 0.1541, 0.2851, 0.8767], ["La", 0.559, 0.8912, 0.6645], ["O", 0.9809, 0.363, 0.8804], ["La", 0.46, 0.1584, 0.9307], ["O", 0.3238, 0.4017, 0.8418], ["La", 0.4887, 0.6557, 0.8354], ["La", 0.8418, 0.2931, 0.9249], ["O", 0.8686, 0.6615, 0.9636], ["O", 0.9203, 0.8358, 0.7515], ["O", 0.2553, 0.4934, 0.9014], ["Ta", 0.1712, 0.9552, 0.8447], ["La", 0.816, 0.0124, 0.799], ["O", 0.5144, 0.0236, 0.6354], ["La", 0.8129, 0.9376, 0.8743], ["La", 0.0511, 0.8754, 0.6623], ["O", 0.8523, 0.2071, 0.6377], ["La", 0.1526, 0.6139, 0.8748], ["O", 0.7318, 0.0319, 0.9144], ["La", 0.2163, 0.576, 0.7261], ["La", 0.4728, 0.1789, 0.6616], ["O", 0.5805, 0.2101, 0.8297], ["La", 0.5156, 0.9774, 0.8491], ["Ta", 0.1904, 0.6565, 0.6601], ["O", 0.0558, 0.7683, 0.8538], ["O", 0.0458, 0.5183, 0.634], ["O", 0.3362, 0.2136, 0.9617], ["O", 0.0695, 0.0449, 0.8512], ["O", 0.5288, 0.5314, 0.9577], ["O", 0.494, 0.9953, 0.9574], ["O", 0.3193, 0.798, 0.6891], ["O", 0.8089, 0.2126, 0.7846], ["La", 0.2263, 0.3477, 0.795], ["O", 0.2261, 0.9558, 0.8068], ["O", 0.7461, 0.8048, 0.8285], ["Ta", 0.3916, 0.959, 0.7231], ["O", 0.9903, 0.0166, 0.6387], ["O", 0.6613, 0.7999, 0.6367], ["O", 0.893, 0.2923, 0.6973], ["O", 0.6601, 0.3501, 0.6348], ["Ta", 0.8678, 0.9216, 0.7202], ["La", 0.558, 0.6951, 0.7581], ["O", 0.7493, 0.9425, 0.7486], ["O", 0.0498, 0.0582, 0.7118], ["O", 0.4624, 0.4559, 0.6361], ["O", 0.3147, 0.6539, 0.9596], ["O", 0.0056, 0.0012, 0.9644], ["O", 0.2188, 0.8614, 0.7437], ["O", 0.5574, 0.0563, 0.6969], ["O", 0.8747, 0.1644, 0.962], ["O", 0.6949, 0.8687, 0.9623], ["O", 0.4241, 0.8038, 0.7417], ["La", 0.8177, 0.6426, 0.83], ["O", 0.0321, 0.6457, 0.6861], ["Ta", 0.8728, 0.0029, 0.9404], ["La", 0.7512, 0.5931, 0.9268], ["La", 0.1675, 0.0327, 0.7596], ["O", 0.0009, 0.5943, 0.9148], ["O", 0.3321, 0.0392, 0.8664], ["O", 0.8625, 0.6733, 0.6374], ["O", 0.4097, 0.5403, 0.7243], ["La", 0.9951, 0.1952, 0.6699], ["La", 0.7434, 0.1597, 0.7318], ["O", 0.8173, 0.8339, 0.9166], ["O", 0.0822, 0.3767, 0.7575], ["O", 0.5884, 0.4834, 0.8174]]}, "structure_after_r2scan": {"lattice_angstrom": [[9.567, 5.524, 0.0], [-9.567, 5.524, 0.0], [0.0, 0.0, 46.971]], "sites_fractional": [["Ga", 0.0045, 0.5044, 0.5947], ["Ga", 0.1704, 0.8329, 0.5976], ["Ga", 0.9963, 0.0038, 0.6004], ["Ga", 0.1675, 0.3357, 0.5896], ["Ga", 0.3369, 0.672, 0.5969], ["Ga", 0.3252, 0.1595, 0.5979], ["Ga", 0.4917, 0.4895, 0.5981], ["Ga", 0.6672, 0.8287, 0.5982], ["Ga", 0.5019, 0.0037, 0.5965], ["Ga", 0.664, 0.335, 0.5962], ["Ga", 0.84, 0.6683, 0.5984], ["Ga", 0.8313, 0.1702, 0.5993], ["N", 0.1711, 0.6697, 0.5823], ["N", 0.333, 0.9981, 0.5831], ["N", 0.1626, 0.166, 0.5836], ["N", 0.3338, 0.504, 0.5831], ["N", 0.5039, 0.8359, 0.5837], ["N", 0.4921, 0.3258, 0.5831], ["N", 0.6658, 0.6597, 0.5847], ["N", 0.8312, 0.0018, 0.5851], ["N", 0.6688, 0.1703, 0.5833], ["N", 0.8354, 0.501, 0.5832], ["N", 0.0039, 0.8397, 0.5851], ["N", 0.9992, 0.3336, 0.583], ["Ga", 0.1679, 0.668, 0.5415], ["Ga", 0.3334, 0.9995, 0.5421], ["Ga", 0.166, 0.1641, 0.5416], ["Ga", 0.3356, 0.5026, 0.5412], ["Ga", 0.5012, 0.8343, 0.5423], ["Ga", 0.4987, 0.332, 0.5422], ["Ga", 0.667, 0.6657, 0.543], ["Ga", 0.8331, 0.0003, 0.5432], ["Ga", 0.6671, 0.1671, 0.5422], ["Ga", 0.8329, 0.5006, 0.542], ["Ga", 0.0006, 0.8344, 0.5431], ["Ga", 0.9977, 0.3327, 0.5412], ["N", 0.0, 0.5, 0.5284], ["N", 0.1667, 0.8333, 0.5284], ["N", 0.0, 0.0, 0.5284], ["N", 0.1667, 0.3333, 0.5284], ["N", 0.3333, 0.6667, 0.5284], ["N", 0.3333, 0.1667, 0.5284], ["N", 0.5, 0.5, 0.5284], ["N", 0.6667, 0.8333, 0.5284], ["N", 0.5, 0.0, 0.5284], ["N", 0.6667, 0.3333, 0.5284], ["N", 0.8333, 0.6667, 0.5284], ["N", 0.8333, 0.1667, 0.5284], ["Ga", 0.0, 0.5, 0.4867], ["Ga", 0.1667, 0.8333, 0.4867], ["Ga", 0.0, 0.0, 0.4867], ["Ga", 0.1667, 0.3333, 0.4867], ["Ga", 0.3333, 0.6667, 0.4867], ["Ga", 0.3333, 0.1667, 0.4867], ["Ga", 0.5, 0.5, 0.4867], ["Ga", 0.6667, 0.8333, 0.4867], ["Ga", 0.5, 0.0, 0.4867], ["Ga", 0.6667, 0.3333, 0.4867], ["Ga", 0.8333, 0.6667, 0.4867], ["Ga", 0.8333, 0.1667, 0.4867], ["N", 0.1667, 0.6667, 0.4731], ["N", 0.3333, 1.0, 0.4731], ["N", 0.1667, 0.1667, 0.4731], ["N", 0.3333, 0.5, 0.4731], ["N", 0.5, 0.8333, 0.4731], ["N", 0.5, 0.3333, 0.4731], ["N", 0.6667, 0.6667, 0.4731], ["N", 0.8333, 1.0, 0.4731], ["N", 0.6667, 0.1667, 0.4731], ["N", 0.8333, 0.5, 0.4731], ["N", 0.0, 0.8333, 0.4731], ["N", 1.0, 0.3333, 0.4731], ["Ga", 0.1667, 0.6667, 0.4315], ["Ga", 0.3333, 1.0, 0.4315], ["Ga", 0.1667, 0.1667, 0.4315], ["Ga", 0.3333, 0.5, 0.4315], ["Ga", 0.5, 0.8333, 0.4315], ["Ga", 0.5, 0.3333, 0.4315], ["Ga", 0.6667, 0.6667, 0.4315], ["Ga", 0.8333, 1.0, 0.4315], ["Ga", 0.6667, 0.1667, 0.4315], ["Ga", 0.8333, 0.5, 0.4315], ["Ga", 0.0, 0.8333, 0.4315], ["Ga", 1.0, 0.3333, 0.4315], ["N", 0.0, 0.5, 0.4178], ["N", 0.1667, 0.8333, 0.4178], ["N", 0.0, 0.0, 0.4178], ["N", 0.1667, 0.3333, 0.4178], ["N", 0.3333, 0.6667, 0.4178], ["N", 0.3333, 0.1667, 0.4178], ["N", 0.5, 0.5, 0.4178], ["N", 0.6667, 0.8333, 0.4178], ["N", 0.5, 0.0, 0.4178], ["N", 0.6667, 0.3333, 0.4178], ["N", 0.8333, 0.6667, 0.4178], ["N", 0.8333, 0.1667, 0.4178], ["Ga", 0.0, 0.5, 0.3762], ["Ga", 0.1667, 0.8333, 0.3762], ["Ga", 0.0, 0.0, 0.3762], ["Ga", 0.1667, 0.3333, 0.3762], ["Ga", 0.3333, 0.6667, 0.3762], ["Ga", 0.3333, 0.1667, 0.3762], ["Ga", 0.5, 0.5, 0.3762], ["Ga", 0.6667, 0.8333, 0.3762], ["Ga", 0.5, 0.0, 0.3762], ["Ga", 0.6667, 0.3333, 0.3762], ["Ga", 0.8333, 0.6667, 0.3762], ["Ga", 0.8333, 0.1667, 0.3762], ["N", 0.1667, 0.6667, 0.3625], ["N", 0.3333, 1.0, 0.3625], ["N", 0.1667, 0.1667, 0.3625], ["N", 0.3333, 0.5, 0.3625], ["N", 0.5, 0.8333, 0.3625], ["N", 0.5, 0.3333, 0.3625], ["N", 0.6667, 0.6667, 0.3625], ["N", 0.8333, 1.0, 0.3625], ["N", 0.6667, 0.1667, 0.3625], ["N", 0.8333, 0.5, 0.3625], ["N", 0.0, 0.8333, 0.3625], ["N", 1.0, 0.3333, 0.3625], ["H", 0.3333, 1.0, 0.3408], ["H", 0.1667, 0.1667, 0.3408], ["H", 0.3333, 0.5, 0.3408], ["H", 0.5, 0.8333, 0.3408], ["H", 0.6667, 0.6667, 0.3408], ["H", 0.6667, 0.1667, 0.3408], ["H", 0.8333, 0.5, 0.3408], ["H", 0.0, 0.8333, 0.3408], ["H", 1.0, 0.3333, 0.3408], ["Ga", 0.9996, 0.4973, 0.0008], ["Ga", 0.1656, 0.8349, 0.0015], ["Ga", 0.9983, 0.9967, 0.0021], ["Ga", 0.1637, 0.3311, 0.0098], ["Ga", 0.3297, 0.6664, 0.9993], ["Ga", 0.3348, 0.1731, 0.9995], ["Ga", 0.5119, 0.506, 0.9972], ["Ga", 0.6678, 0.8358, 0.0012], ["Ga", 0.4979, 0.999, 0.9964], ["Ga", 0.6684, 0.3332, 0.9958], ["Ga", 0.8382, 0.6675, 0.0004], ["Ga", 0.8336, 0.1625, 0.0002], ["N", 0.1657, 0.6659, 0.0144], ["N", 0.3344, 0.0042, 0.0126], ["N", 0.166, 0.1649, 0.0151], ["N", 0.3364, 0.4996, 0.0122], ["N", 0.4962, 0.8323, 0.0129], ["N", 0.5057, 0.3382, 0.0126], ["N", 0.6698, 0.6694, 0.0136], ["N", 0.8339, 0.0001, 0.0154], ["N", 0.6659, 0.1651, 0.0117], ["N", 0.8324, 0.495, 0.0134], ["N", 0.0016, 0.8338, 0.0152], ["N", 0.997, 0.331, 0.0153], ["Ga", 0.1665, 0.6666, 0.0554], ["Ga", 0.3344, 0.0007, 0.0544], ["Ga", 0.1669, 0.1638, 0.0566], ["Ga", 0.3374, 0.5032, 0.0555], ["Ga", 0.4996, 0.8344, 0.0545], ["Ga", 0.5022, 0.3348, 0.0541], ["Ga", 0.6674, 0.6671, 0.0549], ["Ga", 0.8331, 0.0001, 0.0559], ["Ga", 0.6656, 0.1667, 0.0538], ["Ga", 0.832, 0.4984, 0.0546], ["Ga", 0.9998, 0.8326, 0.0559], ["Ga", 0.9967, 0.3329, 0.0567], ["N", 0.0, 0.5, 0.0689], ["N", 0.1667, 0.8333, 0.0689], ["N", 0.0, 0.0, 0.0689], ["N", 0.1667, 0.3333, 0.0689], ["N", 0.3333, 0.6667, 0.0689], ["N", 0.3333, 0.1667, 0.0689], ["N", 0.5, 0.5, 0.0689], ["N", 0.6667, 0.8333, 0.0689], ["N", 0.5, 0.0, 0.0689], ["N", 0.6667, 0.3333, 0.0689], ["N", 0.8333, 0.6667, 0.0689], ["N", 0.8333, 0.1667, 0.0689], ["Ga", 0.0, 0.5, 0.1106], ["Ga", 0.1667, 0.8333, 0.1106], ["Ga", 0.0, 0.0, 0.1106], ["Ga", 0.1667, 0.3333, 0.1106], ["Ga", 0.3333, 0.6667, 0.1106], ["Ga", 0.3333, 0.1667, 0.1106], ["Ga", 0.5, 0.5, 0.1106], ["Ga", 0.6667, 0.8333, 0.1106], ["Ga", 0.5, 0.0, 0.1106], ["Ga", 0.6667, 0.3333, 0.1106], ["Ga", 0.8333, 0.6667, 0.1106], ["Ga", 0.8333, 0.1667, 0.1106], ["N", 0.1667, 0.6667, 0.1242], ["N", 0.3333, 1.0, 0.1242], ["N", 0.1667, 0.1667, 0.1242], ["N", 0.3333, 0.5, 0.1242], ["N", 0.5, 0.8333, 0.1242], ["N", 0.5, 0.3333, 0.1242], ["N", 0.6667, 0.6667, 0.1242], ["N", 0.8333, 1.0, 0.1242], ["N", 0.6667, 0.1667, 0.1242], ["N", 0.8333, 0.5, 0.1242], ["N", 0.0, 0.8333, 0.1242], ["N", 1.0, 0.3333, 0.1242], ["Ga", 0.1667, 0.6667, 0.1659], ["Ga", 0.3333, 1.0, 0.1659], ["Ga", 0.1667, 0.1667, 0.1659], ["Ga", 0.3333, 0.5, 0.1659], ["Ga", 0.5, 0.8333, 0.1659], ["Ga", 0.5, 0.3333, 0.1659], ["Ga", 0.6667, 0.6667, 0.1659], ["Ga", 0.8333, 1.0, 0.1659], ["Ga", 0.6667, 0.1667, 0.1659], ["Ga", 0.8333, 0.5, 0.1659], ["Ga", 0.0, 0.8333, 0.1659], ["Ga", 1.0, 0.3333, 0.1659], ["N", 0.0, 0.5, 0.1795], ["N", 0.1667, 0.8333, 0.1795], ["N", 0.0, 0.0, 0.1795], ["N", 0.1667, 0.3333, 0.1795], ["N", 0.3333, 0.6667, 0.1795], ["N", 0.3333, 0.1667, 0.1795], ["N", 0.5, 0.5, 0.1795], ["N", 0.6667, 0.8333, 0.1795], ["N", 0.5, 0.0, 0.1795], ["N", 0.6667, 0.3333, 0.1795], ["N", 0.8333, 0.6667, 0.1795], ["N", 0.8333, 0.1667, 0.1795], ["Ga", 0.0, 0.5, 0.2212], ["Ga", 0.1667, 0.8333, 0.2212], ["Ga", 0.0, 0.0, 0.2212], ["Ga", 0.1667, 0.3333, 0.2212], ["Ga", 0.3333, 0.6667, 0.2212], ["Ga", 0.3333, 0.1667, 0.2212], ["Ga", 0.5, 0.5, 0.2212], ["Ga", 0.6667, 0.8333, 0.2212], ["Ga", 0.5, 0.0, 0.2212], ["Ga", 0.6667, 0.3333, 0.2212], ["Ga", 0.8333, 0.6667, 0.2212], ["Ga", 0.8333, 0.1667, 0.2212], ["N", 0.1667, 0.6667, 0.2348], ["N", 0.3333, 1.0, 0.2348], ["N", 0.1667, 0.1667, 0.2348], ["N", 0.3333, 0.5, 0.2348], ["N", 0.5, 0.8333, 0.2348], ["N", 0.5, 0.3333, 0.2348], ["N", 0.6667, 0.6667, 0.2348], ["N", 0.8333, 1.0, 0.2348], ["N", 0.6667, 0.1667, 0.2348], ["N", 0.8333, 0.5, 0.2348], ["N", 0.0, 0.8333, 0.2348], ["N", 1.0, 0.3333, 0.2348], ["H", 0.3333, 1.0, 0.2565], ["H", 0.1667, 0.1667, 0.2565], ["H", 0.3333, 0.5, 0.2565], ["H", 0.5, 0.8333, 0.2565], ["H", 0.6667, 0.6667, 0.2565], ["H", 0.6667, 0.1667, 0.2565], ["H", 0.8333, 0.5, 0.2565], ["H", 0.0, 0.8333, 0.2565], ["H", 1.0, 0.3333, 0.2565], ["O", 0.3387, 0.5901, 0.7878], ["La", 0.2713, 0.7711, 0.7886], ["La", 0.2961, 0.3987, 0.9414], ["O", 0.9771, 0.1113, 0.9105], ["La", 0.4893, 0.3378, 0.8618], ["O", 0.4672, 0.0942, 0.7476], ["O", 0.1583, 0.4843, 0.6781], ["O", 0.7444, 0.0761, 0.8444], ["O", 0.8148, 0.7659, 0.6976], ["Ta", 0.9286, 0.4068, 0.7802], ["O", 0.631, 0.2636, 0.8943], ["O", 0.019, 0.4006, 0.815], ["O", 0.3409, 0.6872, 0.6363], ["O", 0.5203, 0.8699, 0.8043], ["Ta", 0.1374, 0.6619, 0.9423], ["La", 0.5037, 0.8247, 0.9279], ["O", 0.1527, 0.8104, 0.9625], ["La", 0.8434, 0.4204, 0.6644], ["O", 0.2658, 0.7601, 0.9119], ["O", 0.8133, 0.4603, 0.8071], ["O", 0.2823, 0.1124, 0.6355], ["La", 0.4457, 0.3729, 0.7233], ["O", 0.0366, 0.5968, 0.7651], ["La", 0.848, 0.6076, 0.7328], ["O", 0.7751, 0.0, 0.6934], ["O", 0.3341, 0.2658, 0.7661], ["O", 0.6188, 0.5335, 0.7512], ["O", 0.5375, 0.8107, 0.8747], ["O", 0.3506, 0.3008, 0.9037], ["La", 0.5752, 0.315, 0.7861], ["O", 0.2805, 0.0308, 0.6976], ["La", 0.7959, 0.3001, 0.8451], ["O", 0.6863, 0.5525, 0.8727], ["O", 0.03, 0.1074, 0.7896], ["O", 0.1715, 0.8051, 0.6368], ["O", 0.0254, 0.4808, 0.9624], ["La", 0.6516, 0.6024, 0.6586], ["O", 0.644, 0.4302, 0.6938], ["O", 0.2885, 0.7398, 0.8387], ["O", 0.7768, 0.3851, 0.751], ["O", 0.6627, 0.325, 0.9561], ["La", 0.1329, 0.2765, 0.8776], ["La", 0.5476, 0.8854, 0.665], ["O", 0.96, 0.3543, 0.8797], ["La", 0.4461, 0.1552, 0.9297], ["O", 0.2972, 0.3994, 0.8425], ["La", 0.466, 0.6504, 0.835], ["La", 0.8291, 0.2931, 0.9248], ["O", 0.8536, 0.6595, 0.963], ["O", 0.8973, 0.8333, 0.7521], ["O", 0.2259, 0.4841, 0.9044], ["Ta", 0.1475, 0.9435, 0.8468], ["La", 0.789, 0.006, 0.7986], ["O", 0.5119, 0.0225, 0.6353], ["La", 0.7882, 0.9311, 0.8741], ["La", 0.0662, 0.8912, 0.6652], ["O", 0.8514, 0.2124, 0.6375], ["La", 0.1314, 0.6049, 0.8748], ["O", 0.7126, 0.0314, 0.9151], ["La", 0.1817, 0.5585, 0.7251], ["La", 0.4681, 0.1762, 0.6617], ["O", 0.5534, 0.2058, 0.83], ["La", 0.4877, 0.9693, 0.8477], ["Ta", 0.1813, 0.6498, 0.6596], ["O", 0.0284, 0.756, 0.8554], ["O", 0.0351, 0.5207, 0.6332], ["O", 0.3272, 0.2102, 0.962], ["O", 0.0473, 0.0347, 0.8528], ["O", 0.5189, 0.5307, 0.9577], ["O", 0.4794, 0.9935, 0.9574], ["O", 0.3081, 0.7823, 0.689], ["O", 0.7774, 0.2062, 0.7849], ["La", 0.1973, 0.3434, 0.7952], ["O", 0.2015, 0.9479, 0.8086], ["O", 0.722, 0.8003, 0.8277], ["Ta", 0.3608, 0.9442, 0.7216], ["O", 0.9943, 0.0222, 0.6396], ["O", 0.6575, 0.804, 0.6368], ["O", 0.8786, 0.2943, 0.6987], ["O", 0.6546, 0.3509, 0.6347], ["Ta", 0.8503, 0.9208, 0.7205], ["La", 0.5298, 0.697, 0.7585], ["O", 0.7257, 0.9405, 0.748], ["O", 0.0332, 0.0606, 0.7133], ["O", 0.4579, 0.4592, 0.636], ["O", 0.3058, 0.6511, 0.9599], ["O", 0.9894, 0.9949, 0.9637], ["O", 0.194, 0.859, 0.7444], ["O", 0.5361, 0.0485, 0.6968], ["O", 0.8672, 0.1643, 0.9618], ["O", 0.6787, 0.871, 0.9631], ["O", 0.3937, 0.7982, 0.7421], ["La", 0.7928, 0.6388, 0.8303], ["O", 0.0263, 0.6407, 0.6866], ["Ta", 0.8539, 0.997, 0.9404], ["La", 0.7324, 0.5856, 0.9262], ["La", 0.1432, 0.0267, 0.762], ["O", 0.9849, 0.5851, 0.9155], ["O", 0.3093, 0.028, 0.8685], ["O", 0.8586, 0.672, 0.6375], ["O", 0.3861, 0.5389, 0.7239], ["La", 0.9824, 0.1941, 0.6714], ["La", 0.7167, 0.1555, 0.7314], ["O", 0.7832, 0.8238, 0.9172], ["O", 0.0488, 0.3652, 0.7572], ["O", 0.5621, 0.48, 0.8175]]}, "definitions": "The barrier for holes is the channel's valence edge less the insulator's, and that for electrons is the insulator's conduction edge less the channel's. By our own rule, the glass's valence edge passes over one filled level for every 20 anions, which in oxides usually puts it 0.2 to 0.7 eV under the highest, and with nitrogen can put it further. Its conduction edge passes over up to as many empty levels that are spread over fewer than ten atoms.", "run_times": ["r²SCAN and HSE06 on the channel's crystal (4 atoms): 11 s on 16 vCPUs (Intel Xeon).", "melt, quench and vibrations of the glass with PET-MAD, 6 runs (92 atoms): 777 to 932 s each on 4 vCPUs (Intel Xeon).", "r²SCAN relaxation of the glass in the DFT code, 6 runs (92 atoms): 192 to 1,017 s each on 16 vCPUs (AMD EPYC, Intel Xeon).", "levels of the glass in the DFT code, once with HSE06 and twice with dielectric-dependent PBE0, 6 runs (92 atoms): 218 to 322 s each on 16 vCPUs (AMD EPYC).", "melt and quench of the insulator on the channel with PET-MAD, 10 runs (274 atoms): 788 to 3,879 s each on 16 vCPUs (AMD EPYC, Intel Xeon).", "r²SCAN relaxation of the stack in the DFT code, 10 runs (364 atoms): 490 to 1,588 s each on 16 vCPUs (AMD EPYC, Intel Xeon)."]}